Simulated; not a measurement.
{"formula": "Pr2BiN", "space_group": "P4/nmm", "property": "Bader charges", "method": {"name": "r²SCAN+rVV10, with Bader's analysis of the density", "program": "our DFT code", "known_error": "In our tests on ten compounds of lanthanides with 4f in the core, our DFT code's charge on the lanthanide was 0.03 to 0.08 e higher than VASP's, and no other element's differed by more."}, "notes": ["Sites are numbered by element in the order of the structure's list, and are given only where an element's atoms differ by 0.05 e or more.", "A Bader charge is not an oxidation state: in a salt it's usually smaller, and in an alloy it also counts how the atoms share the space.", "Our own script averages the atoms' charges, and gives any maximum of the density on a bond between two like atoms of a non-metal or metalloid to those atoms.", "Electrons between the atoms, as in an electride, count as an atom's unless the density has a maximum there.", "The values leave out spin–orbit coupling.", "The remaining notes are on the crystal's structure and ground state.", "Pr is calculated as trivalent, with its 4f electrons held in the core, so their moment and levels are left out. Its PAW file is pslibrary's, regenerated with an added f projector that was set by agreement with VASP.", "The ground state's values with spin–orbit coupling are our DFT code's without it, plus the changes that VASP finds in r²SCAN, since our DFT code can't add it with our PAW files that hold 4f electrons in the core."], "caution": "The crystal's structure or ground state is in some doubt; see the notes after the results.", "structure": {"origin_choice": 2, "cell": {"a": 4.751, "c": 9.429}, "sites": [["Pr", "2a", 0.75, 0.25, 0], ["Pr", "2c", 0.25, 0.25, 0.3272], ["Bi", "2c", 0.25, 0.25, 0.6951], ["N", "2c", 0.25, 0.25, 0.0835]], "relaxed_in": "r²SCAN+rVV10", "starting_structure": "a calculated one from the Materials Project"}, "values": {"mean_charges_e": {"Pr": 1.7, "Bi": -1.6, "N": -1.81}, "charges_of_unlike_sites_e": {"Pr1": 1.76, "Pr2": 1.65}, "mean_basin_volumes_Å3": {"Pr": 21.5, "Bi": 47.9, "N": 15.6}}, "ground_state": {"method": "r²SCAN+rVV10", "program": "our DFT code", "energy_above_hull_meV_per_atom": 7, "magnetic_order_without_4f_moments": "none"}, "notes_on_the_results": {"notes": ["The remaining notes are on the crystal's structure and ground state.", "The ground state's bands, in r²SCAN+rVV10, touch or overlap only slightly, and that functional can close a real gap."]}, "run_times": {"this_property": ["Our DFT code, r²SCAN+rVV10 single point with Bader charges (8 atoms, 432 k-points): 22 s on 4 vCPUs (AMD EPYC)."]}}